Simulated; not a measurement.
{"formula": "Cs3AcV2S8", "space_group": "P-3m1", "property": "band gap", "method": {"name": "HSE06, without phonons or spin–orbit coupling, but for the values that name the coupling", "program": "dft", "known_error": "We have no test on such crystals, and in our tests on other compounds of early transition metals HSE06 was usually wider than the measured gap, mostly an edge of absorption, by 0.4 to 1.0 eV."}, "notes": ["The change that spin–orbit coupling makes to the gap is from HSE06 made self-consistent with it."], "structure": {"cell": {"a": 7.42, "c": 9.569}, "sites": [["Cs", "1a", 0, 0, 0], ["Cs", "2d", "1/3", "2/3", 0.3451], ["Ac", "1b", 0, 0, 0.5], ["V", "2d", "1/3", "2/3", 0.77], ["S", "2d", "1/3", "2/3", 0.9856], ["S", "6i", 0.1751, 0.8249, 0.6923]], "relaxed_in": "r²SCAN+rVV10", "starting_structure": "a calculated one from the Alexandria database"}, "values": {"band_gap_eV": 2.27, "gap_type": "indirect", "valence_top_at": "M", "conduction_bottom_at": "Γ", "least_direct_gap_eV": 2.33, "least_direct_gap_at": "M", "band_gap_with_spin_orbit_eV": 2.25, "least_direct_gap_with_spin_orbit_eV": 2.31}, "ground_state": {"method": "r²SCAN+rVV10", "program": "dft", "energy_above_hull_meV_per_atom": 74, "band_gap_eV": 1.6, "band_gap_with_spin_orbit_eV": 1.58, "magnetic_order": "none"}, "run_times": {"this_property": ["HSE06 single point with band energies (14 atoms, 18 k-points, bands at 2 k-points): 34 s on 32 vCPUs (Intel Xeon).", "HSE06 single point with band energies (14 atoms, 9 k-points, bands at 1 k-point): 25 s on 16 vCPUs (Intel Xeon).", "HSE06+SOC single point with band energies (14 atoms, 9 k-points, bands at 1 k-point): 4.3 min on 32 vCPUs (Intel Xeon).", "Together these used 2.7 vCPU-hours."]}}